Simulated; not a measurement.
{"formula": "CsAg3Se2", "space_group": "C2/m", "property": "refractive index and optical absorption", "method": {"name": "r²SCAN+rVV10 by independent particles, moved to HSE06's gap, without excitons, local fields, phonons or spin–orbit coupling", "program": "dft", "known_error": "In our tests on 54 crystals with direct gaps over 1.2 eV, it missed the refractive index measured below the gap by 3% on average, while Abbe numbers were about a quarter too high, and absorption near the edge was often only half the measured."}, "notes": ["The onsets share the error of HSE06's gap. In our tests on 80 compounds of Cu or Ag, HSE06 missed the measured gap by 0.35 eV on average, and was usually too narrow.", "The remaining notes are on the crystal's structure and ground state.", "r²SCAN+rVV10 puts Cu's and Ag's filled d levels too high, so such a compound's gap is typically 0.6 to 1.1 eV too narrow, and can close."], "caution": "Some of these results are doubtful; see the notes after them.", "values": {"refractive_index_at_long_wavelengths": 2.71, "electronic_permittivity": 7.35, "refractive_index_at_589_nm": 2.95, "refractive_index_at_589_nm_by_polarisation": {"nearly perpendicular to the bc plane": 2.81, "along b": 2.96, "at 10° from c": 3.06}, "birefringence_at_long_wavelengths": 0.046, "birefringence_at_589_nm": 0.252, "abbe_number": null, "onset_of_direct_absorption_at_1_per_μm_eV": 1.06, "onset_above_band_gap_eV": 0.09, "onset_of_direct_absorption_at_10_per_μm_eV": 2.19, "direct_absorption_at_589_nm_per_μm": 7.8, "efficiency_of_an_ideal_solar_cell_0.5_μm_thick_by_direct_absorption_percent": 28.2}, "structure": {"cell": {"a": 16.583, "b": 4.377, "c": 9.137, "beta": 112.23}, "sites": [["Cs", "4i", 0.138, 0, 0.0459], ["Ag", "4i", 0.0573, 0, 0.4051], ["Ag", "4i", 0.3112, 0, 0.5573], ["Ag", "4i", 0.4128, 0, 0.3638], ["Se", "4i", 0.1948, 0, 0.6879], ["Se", "4i", 0.4767, 0, 0.776]], "relaxed_in": "r²SCAN+rVV10", "starting_structure": "a measured one from the Crystallography Open Database"}, "ground_state": {"method": "r²SCAN+rVV10", "program": "dft", "energy_above_hull_meV_per_atom": 0, "magnetic_order": "none"}, "notes_on_the_results": {"notes": ["Every transition is moved up by 0.49 eV, which makes the least direct gap 0.98 eV, as in HSE06. That is also its band gap, to within 0.02 eV.", "The transition across r²SCAN+rVV10's least direct gap, at Γ, is weak: its Kane energy 2|p|²/m is 0.78 eV, as a mean over polarisations. The first transition at that point whose mean Kane energy is 1 eV or more lies 0.58 eV higher.", "Some polarisation reaches 1 per μm at 0.99 eV, and at 1.41 eV all of them do, a spread of 0.42 eV. The first polarisation lies along b and the last at 11° from c, 90° apart.", "Up to 8 eV, the mean ε₂, smoothed, has peaks of 7.4 at 4.4 eV and 7.2 at 6.0 eV.", "Light of 589 nm lies above the direct gap, so the index there is the real part of a complex one, which we haven't tested and which can change fast with the wavelength. The mean index doesn't rise from 656 nm to 486, where it is 2.92 and 2.77, so it has no Abbe number.", "Sunlight (AM1.5G) offers 49.8 mA/cm² above the band gap of 0.97 eV, of which a film 500 nm thick on a mirror, with no reflection at its front, absorbs 45.0. With only the radiative loss of a perfect absorber with that gap, a film's efficiency would be 28.2%. That is as uncertain as the absorption near the edge.", "The shift exceeds the gap that it corrects, so the strength of the absorption near the edge is uncertain."]}, "run_times": {"this_property": ["HSE06 single point with band energies (12 atoms, 60 k-points, bands at 3 k-points): 41 s on 16 vCPUs (AMD EPYC).", "HSE06 single point (12 atoms, 60 k-points): 3.4 min on 16 vCPUs (Intel Xeon).", "r²SCAN+rVV10 single point with independent-particle optics, 2 runs (12 atoms, 108 k-points): 22 s (1 k-point for the optics, 16 empty bands) and 9.2 min (56 empty bands) on 16 vCPUs (AMD EPYC).", "Together these used 3.6 vCPU-hours."]}}